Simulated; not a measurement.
{"formula": "Mg2Ge3O8", "space_group": "C2/m", "property": "refractive index and optical absorption", "method": {"name": "r²SCAN by independent particles, moved to HSE06's gap, without excitons, local fields, phonons or spin–orbit coupling", "program": "dft", "known_error": "In our tests on 54 crystals with direct gaps over 1.2 eV, it missed the refractive index measured below the gap by 3% on average, while Abbe numbers were about a quarter too high, and absorption near the edge was often only half the measured."}, "notes": ["The remaining notes are on the crystal's structure and ground state.", "The gap in r²SCAN is typically 20 to 30% too narrow, by our tests."], "values": {"refractive_index_at_long_wavelengths": 1.78, "electronic_permittivity": 3.17, "refractive_index_at_589_nm": 1.8, "refractive_index_at_589_nm_by_polarisation": {"perpendicular to the bc plane": 1.77, "along b": 1.82, "along c": 1.82}, "birefringence_at_long_wavelengths": 0.051, "birefringence_at_589_nm": 0.053, "abbe_number": 59, "onset_of_direct_absorption_at_1_per_μm_eV": 5.62, "onset_above_band_gap_eV": 0.3, "onset_of_direct_absorption_at_10_per_μm_eV": 6.42, "direct_absorption_at_589_nm_per_μm": 0, "efficiency_of_an_ideal_solar_cell_0.5_μm_thick_by_direct_absorption_percent": 0.0}, "structure": {"cell": {"a": 9.914, "b": 5.691, "c": 4.882, "beta": 102.7}, "sites": [["Mg", "4i", 0.2874, 0, 0.8952], ["Ge", "2a", 0, 0, 0], ["Ge", "4h", 0, 0.2603, 0.5], ["O", "4i", 0.0999, 0, 0.3729], ["O", "4i", 0.3946, 0, 0.599], ["O", "8j", 0.1134, 0.2262, 0.8698]], "relaxed_in": "r²SCAN", "starting_structure": "a calculated one from the Alexandria database"}, "ground_state": {"method": "r²SCAN", "program": "dft", "energy_above_hull_meV_per_atom": 37, "magnetic_order": "none"}, "notes_on_the_results": {"notes": ["Every transition is moved up by 1.14 eV, which makes the least direct gap 5.60 eV, as in HSE06. The band gap in HSE06 is 5.32 eV, and without phonons nothing is absorbed between the two.", "The transition across r²SCAN's least direct gap, at Γ, is allowed: its Kane energy 2|p|²/m is 2.8 eV, as a mean over polarisations.", "Some polarisation reaches 1 per μm at 5.60 eV, and at 5.98 eV all of them do, a spread of 0.38 eV.", "Up to 13 eV, the mean ε₂, smoothed, has a peak of 4.3 at 11.3 eV.", "The onsets share the error of HSE06's gap. In our tests on crystals other than halides to which it gave 4 to 6 eV, HSE06 missed 14 measured band gaps by 0.4 eV on average, nearly always too narrow, and 28 edges of absorption by as much, either way."]}, "run_times": {"this_property": ["HSE06 single point with band energies (13 atoms, 48 k-points, bands at 1 k-point): 27 s on 16 vCPUs (Intel Xeon).", "r²SCAN single point with independent-particle optics, 2 runs (13 atoms, 135 k-points): 9 s (1 k-point for the optics, 21 empty bands) and 3.3 min (33 empty bands) on 4 vCPUs (AMD EPYC).", "Together these used 21 vCPU-minutes."]}}